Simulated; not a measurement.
{"formula": "K3NaTh2O6", "space_group": "C2/c", "property": "lattice thermal conductivity", "of": {"temperature_K": 600}, "method": {"name": "the phonons' Boltzmann equation with three-phonon, four-phonon and isotope scattering, and wave-like tunnelling between branches, on forces from r²SCAN", "program": "The DFT code, phono3py 4.13 and FourPhonon 1.3, with our own scripts for the force constants", "known_error": "In our tests near 300 K, some in PBEsol, crystals that were too anharmonic for this method or had imaginary modes came out at 0.3 to 4 times the measured value."}, "notes": ["An element's sites are numbered in the order in which the structure lists them.", "Wavevectors q are in the reciprocal axes of the conventional cell.", "The vibrations are calculated without spin–orbit coupling, which can shift them with such heavy atoms.", "The remaining notes are on the crystal's structure and ground state.", "The gap in r²SCAN is typically 20 to 30% too narrow, by our tests.", "With spin–orbit coupling a gap in r²SCAN is usually too narrow, so it needn't be nearer the real one than the gap without."], "caution": "Some of these results are doubtful; see the notes after them.", "structure": {"cell": {"a": 6.292, "b": 10.904, "c": 12.613, "beta": 99.54}, "sites": [["K", "4c", 0.25, 0.25, 0], ["K", "8f", 0.2326, 0.0776, 0.4998], ["Na", "4e", 0, 0.9164, 0.25], ["Th", "4e", 0, 0.2506, 0.25], ["Th", "4e", 0, 0.5833, 0.25], ["O", "8f", 0.0991, 0.4166, 0.1517], ["O", "8f", 0.151, 0.2671, 0.6521], ["O", "8f", 0.1503, 0.0995, 0.1527]], "relaxed_in": "r²SCAN", "starting_structure": "a measured one from the Crystallography Open Database"}, "values": {"conductivity_W_per_m_K": null}, "ground_state": {"method": "r²SCAN", "program": "dft", "energy_above_hull_meV_per_atom": 3, "magnetic_order": "none"}, "notes_on_the_results": {"notes": ["The conductivity isn't settled, since at 600 K the calculated widths of its phonons are on average 10.1% of their frequencies, and we trust this perturbation theory only up to 8%. Without four-phonon scattering, whose calculated rates are unsure once they are so high, the mean width would be 5.4%. The fitted force constants give no imaginary phonon.", "The solution itself came to 1.01 W/(m K), as a mean over directions. That and the figures below may be far off, and count as no values. In our tests, crystals that were too anharmonic mostly came out at 0.4 to 0.9 times their measured conductivities, but CuI at 4 times. The force constants were fitted to the forces in 70 randomly displaced supercells, with Born charges found by perturbation theory with r²SCAN.", "By direction, the solution came to 1.10 W/(m K) along a, 1.13 along b and 0.81 along c.", "The heat capacity is 2.25 MJ/(m³ K). In displacements as large as classical thermal motion's, the cubic forces are 24% of the harmonic ones. The strongest bonds set that figure, which says little of a loosely held atom. Over all the modes, most of which carry little heat, the phonons' widths are on average 10.1% of their frequencies, and would be 5.4% without four-phonon scattering. Four-phonon collisions make 20% of the scattering of those that carry the heat.", "Half of the heat is carried by phonons below 47 cm⁻¹, and nine tenths below 352, in a spectrum that reaches 561. Half is carried by free paths of over 7.2 nm, in modes that hold 0.79% of the heat capacity. Half is carried by phonons that are faster than 2.3 km/s, and half by those that live longer than 2.8 ps. These medians follow whichever modes still carry the heat, so more scattering can raise them.", "By frequency, in steps of 50 cm⁻¹ from zero, the shares of the heat are 58, 23, 5, 1, 1, 0, 2, 3 and 3%, with 4% above 450. By branch, counted from the lowest at each wavevector, the first 6 carry 13, 28, 9, 14, 10 and 2%, and the other 66 together 25%.", "These are the 8 modes with the largest shares of the heat on this mesh of 210 wavevectors, each with its number of equivalent wavevectors, its frequency, speed and lifetime, and their joint share: branch 5 at q = (0, 0, 1/3), ×2, 37 cm⁻¹, 3.9 km/s, 7.5 ps, 3.9%; branch 2 at q = (0, 1/5, 1/3), ×4, 30 cm⁻¹, 2.8 km/s, 9.3 ps, 3.6%; branch 3 at q = (0, 1/5, 0), ×2, 29 cm⁻¹, 4.7 km/s, 6.7 ps, 2.9%; branch 4 at q = (1/7, 1/5, 0), ×4, 47 cm⁻¹, 4.3 km/s, 3.5 ps, 2.9%; branch 2 at q = (1/7, 1/5, −1/3), ×4, 33 cm⁻¹, 2.7 km/s, 8.0 ps, 2.7%; branch 2 at q = (0, 1/5, 0), ×2, 16 cm⁻¹, 2.6 km/s, 18 ps, 2.4%; branch 2 at q = (1/7, 0, 0), ×2, 19 cm⁻¹, 2.4 km/s, 15 ps, 2.4%; branch 3 at q = (1/7, 0, 0), ×2, 36 cm⁻¹, 4.6 km/s, 4.2 ps, 2.4%. The modes nearest Γ also stand for the longer waves that the mesh misses, so their shares, and those of the lowest frequencies, depend on the mesh. The four-phonon rates are sampled at random, so the lifetime and share of a mode that is scattered mostly that way can be far off.", "It would be 22% higher without four-phonon scattering, the same with one isotope of each element, and the same by relaxation times, which treat every collision as resisting the flow. Tunnelling between modes gives 37% of it, or 0.38 W/(m K), which is left out of the shares of the heat above. Our own correction for the longest sound waves, which phono3py's mesh samples poorly, gives 10% of the conductivity. In grains of 100 nm, whose walls scatter every phonon, it is 0.94 W/(m K), or 93% as much. That includes 0.38 W/(m K) of tunnelling, which was calculated again with the walls' scattering added to the modes' widths. Of the heat in those grains, tunnelling aside, half is carried below 48 cm⁻¹ and nine tenths below 377, and the lowest three branches carry 47%. With tunnelling, the conductivity within such a grain is 1.03 W/(m K) along a, 1.06 along b and 0.74 along c. Tunnelling isn't calculated again for the mean values without four-phonon scattering and with one isotope of each element, but is held at 0.38 W/(m K).", "By the fitted force constants, the lowest optical mode at Γ is 40 cm⁻¹, moving the atoms mostly along a, with 81% of its kinetic energy on Th (41% on Th2 and 40% on Th1) and 12% on O; and the lowest mode of the waves that double the cell, at q = (0, 0, 1/2), is 24 cm⁻¹, with 69% of its kinetic energy on Th (35% on Th2 and 34% on Th1), 14% on K and 13% on O. Under 40 cm⁻¹ the fit can be off by tens of cm⁻¹, and can hide a weak instability. A mode can be low because its atoms are heavy, so these shares needn't show which atom is held most loosely.", "At 600 K its phonons are strongly damped. Heat then also shifts their frequencies, which is left out, and can change the value by a third or more.", "A separate calculation of its harmonic spectrum, by frozen waves, found no imaginary mode at its own wavevectors."]}, "run_times": {"this_property": ["Drawing of randomly displaced supercells: 3 s on 4 vCPUs (AMD EPYC).", "r²SCAN single point, 66 runs: from 6 s (96 atoms, 2 k-points) to 38 s (120 atoms, 4 k-points) on 16 vCPUs (AMD EPYC), summing to 19 min.", "r²SCAN single point, 8 runs (72 atoms, 2 k-points): 22 to 35 s each on 4 vCPUs (AMD EPYC), summing to 4.3 min.", "r²SCAN DFPT permittivity and Born charges with their ground state (24 atoms, 30 k-points, further k-points of its own for the field's response): 28 s on 16 vCPUs (AMD EPYC).", "phono3py and FourPhonon, phonon Boltzmann transport with three-phonon scattering and randomly sampled four-phonon processes, after a fit of force constants to given forces (24 atoms, 210 three-phonon q-points): 6.4 min on 16 vCPUs (Intel Xeon).", "Together these used 7.1 vCPU-hours."]}}